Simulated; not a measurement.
{"formula": "AgAlO2", "space_group": "P6_3/mmc", "property": "large polarons", "method": {"name": "r²SCAN, by Fröhlich's model and Feynman's solution of it, from the band masses, the Born charges and the vibrations at Γ", "program": "dft", "known_error": "In our tests on six simple semiconductors and halides, the electrons' coupling lay within 20% of the value that follows from measurements in five (listed by Devreese, arXiv:cond-mat/0004497) and was half of it in CuCl (whose measured phonon we took from memory), and holes, edges of d or f bands and compounds of Pb, Bi or Po weren't tested."}, "notes": ["Masses are in electron masses, at the polar phonons' energy from each band edge, and α is the Fröhlich coupling. The model leaves out short-range forces, which can trap a carrier whatever its α.", "Here k is in the reciprocal vectors of the cell that is given.", "The remaining notes are on the crystal's structure and ground state.", "r²SCAN puts Cu's and Ag's filled d levels too high, so such a compound's gap is typically 0.8 to 1.5 eV too narrow, and can close."], "caution": "Some of these results are doubtful; see the notes after them.", "structure": {"cell": {"a": 2.88, "c": 12.26}, "sites": [["Ag", "2c", "1/3", "2/3", 0.25], ["Al", "2a", 0, 0, 0], ["O", "4f", "1/3", "2/3", 0.0779]], "relaxed_in": "r²SCAN", "starting_structure": "a measured one from the Crystallography Open Database"}, "values": {"electron_frohlich_coupling": 1.04, "electron_polaron_binding_meV": 69, "electron_polaron_mass_m_e": 0.64, "hole_frohlich_coupling": 2.57, "hole_polaron_binding_meV": 177, "hole_polaron_mass_m_e": 4.4, "mean_longitudinal_polar_phonon_meV": 67}, "ground_state": {"method": "r²SCAN", "program": "dft", "energy_above_hull_meV_per_atom": 0, "magnetic_order": "none"}, "notes_on_the_results": {"notes": ["ε∞ is 5.31 and ε₀ is 10.0, and 1/ε∞ − 1/ε₀, as a mean over directions, is 0.0879. The longitudinal polar modes that screen most lie between 13 and 99 meV. One mean stands for them only roughly.", "Electrons, at Γ: the conductivity mass is 0.52, and α uses ⟨√m⟩² = 0.60. Summed over the polar modes, α is 1.04, and with a mean phonon of 65 meV the length √(ħ/2mω) is 9.9 Å. The polaron is bound by 68.9 meV, and its mass is 0.64. With the band's anisotropy, the coupling is taken to add to the polaron's mass as α = 1.17 would in a round band. By direction and band, the masses run from about 0.27 to 1.0 or more, so one mass stands for them only roughly.", "Holes, at a point near k = (0.4, 0.14, 0): the conductivity mass is 2.3, and α uses ⟨√m⟩² = 3.8. Summed over the polar modes, α is 2.57, and with a mean phonon of 66 meV the length √(ħ/2mω) is 3.9 Å. The polaron is bound by 177 meV, and its mass is 4.4. With the band's anisotropy, the coupling is taken to add to the polaron's mass as α = 3.13 would in a round band. By direction and band, the masses run from about 1.5 to 32 or more, so one mass stands for them only roughly. So heavy a carrier, with so short a length, may really be a small polaron, which this model doesn't describe."]}, "run_times": {"this_property": ["r²SCAN DFPT Γ-point phonons, permittivity and Born charges with their ground state (8 atoms, 300 k-points, 400-point k-mesh for the field's response in a reduced basis): 46 s on 16 vCPUs (AMD EPYC).", "r²SCAN single point with band energies, 3 runs (8 atoms, 128 k-points): from 1 s (bands at 1 k-point) to 4 s (bands at 197 k-points) on 4 vCPUs (AMD EPYC), summing to 7 s.", "Together these used 13 vCPU-minutes."]}}